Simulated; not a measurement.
{"formula": "CaAg2Al2", "space_group": "I4/mmm", "property": "Bader charges", "method": {"name": "r²SCAN, with Bader's analysis of the density", "program": "our DFT code", "known_error": "In our tests on over 100 crystals, our DFT code's and VASP's mean charges of an element differed by 0.01 e in the median, and by about 0.3 e at most, in perchlorates, where our DFT code's match a calculation with all the electrons."}, "notes": ["A Bader charge is not an oxidation state: in a salt it's usually smaller, and in an alloy it also counts how the atoms share the space.", "Our own script averages the atoms' charges, and gives any maximum of the density on a bond between two like atoms of a non-metal or metalloid to those atoms.", "Electrons between the atoms, as in an electride, count as an atom's unless the density has a maximum there."], "structure": {"cell": {"a": 4.229, "c": 11.615}, "sites": [["Ca", "2a", 0, 0, 0], ["Ag", "4e", 0, 0, 0.3823], ["Al", "4d", 0, 0.5, 0.25]], "relaxed_in": "r²SCAN", "starting_structure": "a calculated one from the Open Quantum Materials Database"}, "values": {"mean_charges_e": {"Ca": 1.43, "Ag": -1.78, "Al": 1.06}, "mean_basin_volumes_Å3": {"Ca": 14.9, "Ag": 31.0, "Al": 13.5}}, "ground_state": {"method": "r²SCAN", "program": "our DFT code", "energy_above_hull_meV_per_atom": 62, "magnetic_order": "none"}, "run_times": {"this_property": ["Our DFT code, r²SCAN single point with Bader charges (5 atoms, 864 k-points): 18 s on 4 vCPUs (Intel Xeon)."]}}